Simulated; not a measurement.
{"formula": "Bi2MoO4(TeO3)2", "space_group": "C2/c", "property": "refractive index and optical absorption", "method": {"name": "r²SCAN+rVV10 by independent particles, moved to HSE06's gap, without excitons, local fields, phonons or spin–orbit coupling", "program": "dft", "known_error": "In our tests on 54 crystals with direct gaps over 1.2 eV, it missed the refractive index measured below the gap by 3% on average, while Abbe numbers were about a quarter too high, and absorption near the edge was often only half the measured."}, "notes": ["Local fields would lower the index and the absorption most for light polarised perpendicular to its layers. In our tests on four layered semiconductors, that index less the one within the layers was 0.2 to 0.6 too high, so a large birefringence may be half the real one, and a small one many times too small or of the wrong sign. If p, d or f levels of Bi and Te form a band edge, spin–orbit coupling mixes them, which can brighten a weak or forbidden transition, though not one that parity forbids, and can shrink the spread between polarisations.", "The onsets share the error of HSE06's gap. In our tests on 25 oxides of early transition metals to which it gave 2 to 4 eV, HSE06 missed the measured gap, mostly an edge of absorption, by 0.4 eV on average, and was usually too wide.", "Coordinates of k are in the reciprocal axes of the conventional cell.", "The remaining notes are on the crystal's structure and ground state.", "Without spin–orbit coupling, a wide gap in r²SCAN+rVV10 of an oxide of Bi is typically within about 10% of the measured edge of absorption.", "With spin–orbit coupling a gap in r²SCAN+rVV10 is usually too narrow, so it needn't be nearer the real one than the gap without."], "caution": "Some of these results are doubtful; see the notes after them.", "structure": {"cell": {"a": 12.523, "b": 5.622, "c": 12.154, "beta": 90.75}, "sites": [["Bi", "8f", 0.0914, 0.2431, 0.0467], ["Mo", "4e", 0, 0.8131, 0.25], ["Te", "8f", 0.193, 0.2672, 0.358], ["O", "8f", 0.0023, 0.0926, 0.8994], ["O", "8f", 0.0758, 0.3933, 0.4379], ["O", "8f", 0.1093, 0.3796, 0.7405], ["O", "8f", 0.1173, 0.1135, 0.2436], ["O", "8f", 0.2185, -0.0018, 0.4495]], "relaxed_in": "r²SCAN+rVV10", "starting_structure": "a guess, made by putting other elements into another crystal's structure, and relaxing or resizing it with learned potentials"}, "values": {"refractive_index_at_long_wavelengths": 2.33, "electronic_permittivity": 5.43, "refractive_index_at_589_nm": 2.43, "refractive_index_at_589_nm_by_polarisation": {"along b": 2.38, "perpendicular to the bc plane": 2.43, "along c": 2.49}, "birefringence_at_long_wavelengths": 0.088, "birefringence_at_589_nm": 0.105, "abbe_number": 17, "onset_of_direct_absorption_at_1_per_μm_eV": 3.5, "onset_above_band_gap_eV": 0.09, "onset_of_direct_absorption_at_10_per_μm_eV": 3.97, "direct_absorption_at_589_nm_per_μm": 0, "efficiency_of_an_ideal_solar_cell_0.5_μm_thick_by_direct_absorption_percent": 1.2}, "ground_state": {"method": "r²SCAN+rVV10", "program": "dft", "energy_above_hull_meV_per_atom": 0, "magnetic_order": "none"}, "notes_on_the_results": {"notes": ["Every transition is moved up by 0.76 eV, which makes the least direct gap 3.50 eV, as in HSE06. The band gap in HSE06 is 3.41 eV, and without phonons nothing is absorbed between the two.", "The transition across r²SCAN+rVV10's least direct gap, at the zone-boundary point k = (0.5, 0.5, 0), is weak: its Kane energy 2|p|²/m is 0.88 eV, as a mean over polarisations. The first transition at that point whose mean Kane energy is 1 eV or more lies 1.48 eV higher.", "Some polarisation reaches 1 per μm at 3.50 eV, and at 3.62 eV all of them do, a spread of 0.12 eV. The first polarisation lies along b and the last at 33° from c, 90° apart.", "Up to 10 eV, the mean ε₂, smoothed by 0.1 eV, has peaks of 4.8 at 4.4 eV and 7.1 at 6.9 eV.", "Spin–orbit coupling, which is left out, narrows the least direct gap by 0.18 eV, and may move the onsets by as much.", "The remaining notes are on the crystal's structure and ground state.", "The ground state's band edges weren't searched for again with spin–orbit coupling, so its gap with that may be too wide."]}, "run_times": {"this_property": ["HSE06 single point with band energies (30 atoms, 24 k-points, bands at 4 k-points): 41 s on 16 vCPUs (AMD EPYC).", "r²SCAN+rVV10 single point with independent-particle optics (30 atoms, 50 k-points, 237 bands, k·p interpolation between the k-points): 49 s on 16 vCPUs (AMD EPYC).", "r²SCAN+rVV10 single point with independent-particle optics (30 atoms, 50 k-points, 1 k-point for the optics, 58 empty bands): 26 s on 16 vCPUs (AMD EPYC).", "Together these used 31 vCPU-minutes."]}}